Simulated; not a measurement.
{"formula": "C5H3NO3S", "space_group": "Pna2_1", "property": "band gap", "method": {"name": "HSE06, without phonons or spin–orbit coupling, but for the values that name the coupling", "program": "dft", "known_error": ""}, "notes": ["HSE06's band edges were sought on its k-mesh, at points where the ground state's bands lie at or near their edges, and where its own levels pointed to a narrower gap. So a place that symmetry doesn't fix is usually taken from those bands, and is only rough.", "Coordinates of k are in the reciprocal axes of the conventional cell."], "values": {"band_gap_eV": 3.15, "gap_type": "indirect", "valence_top_at": "Γ", "conduction_bottom_at": "near k = (0, 0, 0.25)", "least_direct_gap_eV": 3.19, "least_direct_gap_at": "Γ", "band_gap_with_spin_orbit_eV": 3.15}, "structure": {"cell": {"a": 11.252, "b": 13.846, "c": 3.758}, "sites": [["C", "4a", 0.0349, 0.114, 0], ["C", "4a", 0.096, 0.2038, 0.08], ["C", "4a", 0.1591, 0.3698, 0.1177], ["C", "4a", 0.2044, 0.2133, 0.2512], ["C", "4a", 0.2415, 0.3095, 0.274], ["H", "4a", 0.0725, 0.0488, 0.1252], ["H", "4a", 0.1779, 0.8353, 0.8986], ["H", "4a", 0.2541, 0.152, 0.3513], ["O", "4a", 0.0518, 0.8903, 0.3046], ["O", "4a", 0.0983, 0.515, 0.8991], ["O", "4a", 0.2532, 0.511, 0.2449], ["N", "4a", 0.1706, 0.472, 0.0862], ["S", "4a", 0.0371, 0.3126, 0.946]], "relaxed_in": "r²SCAN+rVV10", "starting_structure": "a measured one from the Crystallography Open Database"}, "ground_state": {"method": "r²SCAN+rVV10", "program": "dft", "energy_above_hull_meV_per_atom": 523, "band_gap_eV": 2.03, "magnetic_order": "none"}, "notes_on_the_results": {"notes": ["Spin–orbit coupling doesn't change the gap in r²SCAN on this structure, and so is taken not to change HSE06's."]}, "run_times": {"this_property": ["HSE06 single point with band energies (52 atoms, 24 k-points, bands at 5 k-points): 86 s on 32 vCPUs (Intel Xeon).", "r²SCAN single point (52 atoms, 20 k-points): 17 s on 4 vCPUs (AMD EPYC).", "r²SCAN single point (52 atoms, 84 k-points): 16 s on 16 vCPUs (AMD EPYC).", "r²SCAN single point with band energies, 3 runs (52 atoms, 20 k-points): from 10 s (bands at 14 k-points) to 36 s (bands at 65 k-points) on 16 vCPUs, summing to 58 s.", "r²SCAN+SOC single point with band energies (52 atoms, 20 k-points, with a search for the band edges over many further k-points): 89 s on 16 vCPUs (AMD EPYC).", "Together these used 90 vCPU-minutes.", "Of these, the runs added for a study of the band edges with spin–orbit coupling (methods run: r²SCAN, r²SCAN+SOC) used 45 vCPU-minutes.", "A calculation may also rest on runs that weren't added for it."]}}